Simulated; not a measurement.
{"formula": "Sr3La3ScTe8", "space_group": "R-3m", "property": "relaxed structure and formation energy", "method": {"name": "r²SCAN+rVV10", "program": "dft"}, "notes": ["A learned potential took the relaxation's first steps, and DFT finished it. No distortion of lower symmetry was looked for, except any that an order of spins or orbitals brings, so the crystal may be unstable against one.", "The values with spin–orbit coupling rest on a further run, with no atom moved. All the others leave it out.", "The hull is built from a list of measured and predicted phases of these elements, in the same method. Most of those were relaxed by a learned potential and then loosely by DFT, which in a few left the potential's cell as it was.", "In our tests the cohesive energies of 22 transition metals missed by 0.4 eV per atom on average, and a compound carries its elements' errors in proportion.", "The states at the Fermi level are averaged over about 0.1 eV.", "A label such as Te1 counts that element's sites, in the structure's order.", "Our list of phases has no other structure of this formula, so none was compared."], "values": {"formation_energy_eV_per_atom": -1.816, "energy_above_hull_meV_per_atom": 57, "cohesive_energy_eV_per_atom": 4.67, "band_gap_eV": 0.0, "states_at_fermi_level_per_eV_per_atom": 0.38, "unenhanced_sommerfeld_coefficient_mJ_per_K2_per_mol_of_atoms": 0.88, "density_g_per_cm3": 5.3, "volume_Å3_per_atom": 36.44, "magnetic_order": "none", "formation_energy_with_spin_orbit_eV_per_atom": -1.809, "band_gap_with_spin_orbit_eV": 0.0, "states_at_fermi_level_with_spin_orbit_per_eV_per_atom": 0.38, "dimensions_of_bonding": 3, "is_polar": false, "nearest_neighbours_Å": {"Sc–Te": 3.03, "La–Te": 3.22, "Sr–Te": 3.26}, "neighbours": {"Sr": "6 Te (2 at 3.26 and 4 at 3.28 Å) [SrTe₆ octahedron, angles 81 to 99°]", "La": "6 Te (4 at 3.22 and 2 at 3.23 Å) [LaTe₆ octahedron, angles 84 to 96°]", "Sc": "6 Te at 3.03 Å [ScTe₆ octahedron]", "Te1": "3 La at 3.23 Å and 3 Sr at 3.26 Å", "Te2": "1 Sc at 3.03 Å, 2 La at 3.22 Å and 2 Sr at 3.28 Å"}, "lowest_mixture_of_other_formulas": [{"formula": "SrLa5Te8", "space_group": "I-4", "share_of_atoms": 0.373, "formation_energy_eV_per_atom": -1.899, "structure_is_from": "Alexandria"}, {"formula": "SrTe", "space_group": "Fm-3m", "share_of_atoms": 0.347, "formation_energy_eV_per_atom": -2.04, "structure_is_from": "the Materials Project"}, {"formula": "Sc5Te6", "space_group": "P-3m1", "share_of_atoms": 0.147, "formation_energy_eV_per_atom": -1.443, "structure_is_by_analogy": true}, {"formula": "LaTe", "space_group": "Fm-3m", "share_of_atoms": 0.133, "formation_energy_eV_per_atom": -1.842, "structure_is_from": "the Materials Project"}], "energy_above_that_mixture_meV_per_atom": 57}, "structure": {"cell": {"a": 9.082, "c": 22.951}, "sites": [["Sr", "9d", 0.5, 0, 0.5], ["La", "9e", 0.5, 0, 0], ["Sc", "3a", 0, 0, 0], ["Te", "6c", 0, 0, 0.2509], ["Te", "18h", 0.157, 0.843, 0.0765]], "relaxed_in": "r²SCAN+rVV10", "before_relaxation": {"source": "a calculated one from the Alexandria database", "space_group": "R-3m", "cell": {"a": 9.126, "c": 23.135}, "sites": [["Sr", "9d", 0.5, 0, 0.5], ["La", "9e", 0.5, 0, 0], ["Sc", "3a", 0, 0, 0], ["Te", "6c", 0, 0, 0.2515], ["Te", "18h", 0.1568, 0.8432, 0.0759]]}}, "notes_on_the_results": {"notes": ["Through its 6 Te, Sr shares edges with 4 Sr, 4 La and 2 Sc, and corners with 6 La. Through its 6 Te, La shares edges with 4 Sr, 4 La and 2 Sc, and corners with 6 Sr. Through its 6 Te, Sc shares edges with 6 Sr and 6 La.", "The formation energy is relative to fcc Sr (ferromagnetic in r²SCAN+rVV10, unlike the real metal; the moments lower that metal by about 8 meV per Sr atom), double hcp La, hcp Sc (ferromagnetic in r²SCAN+rVV10, unlike the real metal; the moments lower that metal by about 40 meV per Sc atom) and trigonal Te.", "No lower state came from starting with parallel spins. The first, coarse run had moments, which died in the relaxation.", "Its Fermi level lies about 0.7 eV above a gap of about 1.3 eV, with 2 electrons between them for every 15 atoms."], "on_the_method": {"known_error": "On compounds with a large volume per atom in our tests, it missed measured formation enthalpies by 0.06 eV per atom and volumes by 1.7% on average. Its competing phases and elements may have used any of our builds. Put on one zero, their energies agreed within 0.13 meV per atom in nine of ten, but about one magnetic run in fifty ended in another state."}}, "run_times": {"relaxation_and_ground_state": ["The learned potential PET-MAD, first guess at the structure, which DFT may not use (15 atoms): 18 s on 4 vCPUs (AMD EPYC).", "r²SCAN+rVV10 single point, 2 runs (15 atoms): 15 s (4×4×4 k-mesh, light settings) and 23 s (16 k-points, spin-polarised) on 4 vCPUs.", "r²SCAN+rVV10 single point, 2 runs (15 atoms, 4×4×4 k-mesh, spin-polarised, light settings): 7 to 8 s each on 16 vCPUs (AMD EPYC).", "r²SCAN+rVV10 relaxation, 3 runs (15 atoms): from 21 s (6×6×6 k-mesh, 4 steps) to 36 s (4×4×4 k-mesh, spin-polarised, 6 steps) on 16 vCPUs (Intel Xeon), summing to 80 s.", "r²SCAN+rVV10 single point with band energies (15 atoms, 108 k-points, bands at 60 k-points): 16 s on 16 vCPUs (AMD EPYC).", "r²SCAN+rVV10 single point with density of states (15 atoms, 50 k-points, 400-point k-mesh for the density of states): 21 s on 16 vCPUs (Intel Xeon).", "r²SCAN+rVV10+SOC single point with density of states (15 atoms, 50 k-points, 400-point k-mesh for the density of states): 64 s on 16 vCPUs (Intel Xeon).", "Together these used 56 vCPU-minutes."]}}